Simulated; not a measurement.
{"formula": "CuIn4", "space_group": "P4/mmm", "property": "Bader charges", "method": {"name": "r²SCAN, with Bader's analysis of the density", "program": "our DFT code", "known_error": "In our tests on over 100 crystals, our DFT code's and VASP's mean charges of an element differed by 0.01 e in the median, and by about 0.3 e at most, in perchlorates, where our DFT code's match a calculation with all the electrons."}, "notes": ["A Bader charge is not an oxidation state: in a salt it's usually smaller, and in an alloy it also counts how the atoms share the space.", "Our own script averages the atoms' charges, and gives any maximum of the density on a bond between two like atoms of a non-metal or metalloid to those atoms.", "Electrons between the atoms, as in an electride, count as an atom's unless the density has a maximum there."], "structure": {"cell": {"a": 4.412, "c": 6.129}, "sites": [["Cu", "1a", 0, 0, 0], ["In", "4i", 0, 0.5, 0.2592]], "relaxed_in": "r²SCAN", "starting_structure": "a calculated one from the Alexandria database"}, "values": {"mean_charges_e": {"Cu": -0.44, "In": 0.11}, "mean_basin_volumes_Å3": {"Cu": 16.4, "In": 25.7}}, "ground_state": {"method": "r²SCAN", "program": "our DFT code", "energy_above_hull_meV_per_atom": 34, "magnetic_order": "none"}, "notes_on_the_results": {"notes": ["The remaining notes are on the crystal's structure and ground state.", "The crystal's relaxation began in space group P4/nbm with 10 atoms in the primitive cell, and ended within 0.03 Å of the higher symmetry of space group P4/mmm."]}, "run_times": {"this_property": ["Our DFT code, r²SCAN single point with Bader charges (5 atoms, 720 k-points): 22 s on 4 vCPUs (Intel Xeon)."]}}